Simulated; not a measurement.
{"formula": "Ag2CdSiSe2S2", "space_group": "C2", "property": "barrier to an ion's migration", "of": {"ion": "Ag", "charge": 1, "mechanism": "vacancy", "path": "the easiest"}, "method": {"name": "HSE06 in a supercell, on paths from nudged elastic bands in the learned potential PET-MAD", "program": "The DFT code, with UPET 0.3.1 and ASE 3.30 for the paths", "known_error": "In our tests on 21 barriers of charged defects in insulators, nearly all of them vacancies, HSE06 missed the measured one by 0.16 eV on average and was too low in 17, where r²SCAN missed by 0.13 eV."}, "notes": ["The barrier is the least energy, above the lowest form of one isolated vacancy, at which the hops that were found join into an endless path. The energy to make the vacancy, its binding to other defects, and zero-point motion are left out.", "The supercell has 48 atoms and repeats every 10.8 Å, with the crystal's lattice held. The vacancy is made by removing Ag⁺, against a uniform background charge, so no polaron goes with it. The lattice is r²SCAN's, and HSE06's own could give another barrier. The potential has no notion of charge, so its own energies may be those of another charge.", "The potential's own figures and the size corrections come from structures that the learned potential PET-MAD relaxed and DFT didn't. The potential was trained on r²SCAN, and has no notion of charge.", "Each energy has its own size correction, for the strain between the defect and its periodic copies, which the potential finds in a cell of 288 atoms.", "HSE06 samples the supercell's whole zone with one special k-point.", "The search follows a limited number of forms and hops, and can miss a lower path.", "Fixed settings of the search for hops, unless a run says otherwise: BFGS relaxes the defect's forms to 0.015 eV/Å or for 150 steps, whichever comes first. Each hop is first relaxed halfway along, in up to 5 of the roomiest ways past the atoms in between. Only hops that may bear on a barrier, and a few more, get a band, by one of those ways. Another way gets one only if its middle lies below that band's top, so a lower way can be missed. A band starts with 5 to 9 images between its ends, and has springs of 1 eV/Å² and the improved tangent. FIRE moves it to 0.3 eV/Å or for 25 steps, and then, with its top image climbing and looser limits for the others, to 0.04 eV/Å or for 80 steps. A band that passes a resting place is split there. A top image that hasn't settled is then moved on its own, by BFGS. A hop is given up if its ends relax to other places, if over 0.12 eV/Å is left on its top image, or if an atom jumps over 2.2 Å between images. In a larger cell BFGS relaxes each form and saddle to 0.01 eV/Å or for 110 steps, with a saddle kept from moving along its unstable mode, or along its band if none is found. It counts as lost there if its fastest atom's distance to one of its 4 nearest neighbours changes by over 0.3 Å. Any band still running 120 minutes into the search is stopped, and so is any relaxation at 180 minutes.", "Fixed settings of the denser bands in PET-MAD: up to 12 hops that still have no saddle, and may decide the easiest path or the barrier that was asked for, get such bands from two starts, and keep the lower. Those have 7 to 35 images between their ends, whatever number the run has set, and springs of 5 eV/Å². FIRE moves them whole for up to 250 steps, and only then do their top images climb, by BFGS. They are given up 220 minutes into the search, and in this potential the search's other two limits on time are 180 minutes longer than usual.", "Fixed settings of DFT's correction of a hop: it takes up to 10 quasi-Newton steps, which start from the potential's force constants and move no atom over 0.2 Å. They end once the next is predicted to change the energy by under 0.02 eV, or 0.06 after the last that is allowed, and that change is added. A saddle whose first forces reach 0.15 eV/Å (rms) is also tested by a step off it, if any step is left. HSE06 takes its own such steps after the semilocal functional's, from that one's geometry and force constants wherever it has settled the cell.", "The remaining notes are on the crystal's structure and ground state.", "r²SCAN puts Cu's and Ag's filled d levels too high, so such a compound's gap is typically 0.6 to 1.1 eV too narrow, and can close."], "caution": "Some of these results are doubtful; see the notes after them.", "structure": {"cell": {"a": 13.061, "b": 5.675, "c": 5.685, "beta": 115.06}, "sites": [["Ag", "4c", 0.2498, 0, 0.2875], ["Cd", "2a", 0, 0.5184, 0], ["Si", "2b", 0, 0.0255, 0.5], ["Se", "4c", 0.1207, 0.7959, 0.8344], ["S", "4c", 0.1065, 0.2337, 0.3819]], "relaxed_in": "r²SCAN", "starting_structure": "a calculated one from the Open Quantum Materials Database"}, "values": {"barrier_eV": 0.43, "path_crosses_the_crystal": "along b", "hops_calculated_in_DFT": [{"between": "two Ag sites", "length_Å": 3.72, "direction": "in the bc plane", "saddle_above_the_lowest_form_eV": 0.43}], "neighbours_of_the_moving_ion": {"at_the_limiting_saddle": "2 S at 2.45 to 2.86 Å and 1 Se at 2.68 Å", "nearest_other_atom_there": "S at 3.03 Å", "nearest_S_there_had_they_not_moved": "2.31 to 2.96 Å", "nearest_S_when_it_is_on_its_lattice_site": "2 at 2.52 Å"}, "size_correction_in_the_barrier_eV": -0.05, "by_the_learned_potential_alone": {"barrier_eV": 0.43, "energies_along_the_limiting_hop_without_size_correction_eV": [0.0, 0.06, 0.2, 0.4, 0.48, 0.38, 0.24, 0.09, 0.0], "limiting_hop_bows_by_Å": 0.7}}, "ground_state": {"method": "r²SCAN", "program": "dft", "energy_above_hull_meV_per_atom": 33, "magnetic_order": "none"}, "notes_on_the_results": {"notes": ["For comparison, r²SCAN by the DFT code puts the limiting saddle 0.40 eV above the same form of the vacancy, with the same correction for the cell's size, where HSE06 has 0.43. r²SCAN's forces were already small for the vacancy and the saddle, which it left as the potential had relaxed them.", "On the vacancy as the potential had relaxed it, HSE06 found forces of 0.10 eV/Å (rms), and took 1 step, which moved atoms by up to 0.07 Å. On the saddle as the potential had relaxed it, HSE06 found forces of 0.11 eV/Å (rms), and took 1 step, which moved atoms by up to 0.08 Å.", "Of 6 candidate hops, the potential has a finished band for each. With no correction for the cell's size, it has the limiting hop's top at 0.48 eV. The lowest hops that this calculation left to the potential are one of 4.33 Å in the bc plane, with its top at 0.66 eV; one of 5.93 Å in the ac plane, at 1.05 eV; one of 5.68 Å along b, at 1.05 eV.", "HSE06's barrier was sought only for the easiest path. In the semilocal functional, the easiest path takes 0.40 eV, and joining hops into one network in all three directions takes 1.06 eV, by a calculation that rests partly on structures which only the potential relaxed. The search tries no hop longer than 6.3 Å, and the 1.06 eV hop is nearly that long, so it may have missed a lower path.", "In the supercell the potential has 0.48 eV for the saddle that limits its own easiest path, and on the same structures, with no atom moved, a second potential, PET-OMat, has 0.48 eV."]}, "run_times": {"this_property": ["HSE06 single point, 5 runs: from 12 s (8 atoms, 32 k-points) to 47 s (47 atoms, 1 k-point, charged cell) on 16 vCPUs (AMD EPYC), summing to 3.2 min.", "r²SCAN single point, 3 runs: from 9 s (8 atoms, 32 k-points) to 24 s (47 atoms, 1 k-point, charged cell) on 4 vCPUs (AMD EPYC), summing to 56 s.", "The learned potential PET-MAD, relaxations and nudged elastic bands for a vacancy's hops, then single points of the smaller cell in PET-OMat (47 atoms, at least 6 paths, minima and saddles relaxed again with 287 atoms): 3.6 min on 16 vCPUs (AMD EPYC).", "The learned potential PET-MAD, finite-difference Hessian to precondition DFT's steps, 2 runs (47 atoms): 35 to 37 s each on 4 vCPUs (AMD EPYC).", "Together these used 2.0 vCPU-hours."]}}